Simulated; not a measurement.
{"formula": "La6CoRu", "space_group": "R-3", "property": "Mössbauer parameters", "of": {"nucleus": "99Ru"}, "method": {"name": "r²SCAN", "program": "dft", "known_error": "In our tests its isomer shifts missed 11 measured ones by 0.06 mm/s on average, of a range of 1.9."}, "notes": ["The parameters are for atoms at rest. Velocities are for the γ ray of 89.4 keV. The coupling is eQVzz, for the excited level's tabulated quadrupole moment Q of +231 mb (Stone, IAEA, INDC(NDS)-0833, 2021).", "The isomer shift is against Ru metal, from the density at the nucleus by a straight line that is fitted to the measured shifts of 11 sites. Four of those are complex ions, which we calculated in salts of our own choice. We haven't compared this nucleus's calculated couplings with measured ones.", "The remaining notes are on the crystal's structure and ground state.", "r²SCAN puts the magnetic metals Cr, Fe and Co too low in energy beside many of their compounds, so one that has been made can seem unstable, most of all where that element is among its competing phases."], "values": {"sites": {"Ru": {"isomer_shift_mm_per_s": 0.39, "quadrupole_coupling_mm_per_s": 0.03, "Vzz_1e21_V_per_m2": 0.42, "asymmetry": 0, "Vzz_axis": "along c"}}}, "structure": {"cell": {"a": 6.856, "c": 19.859}, "sites": [["La", "18f", 0.0036, 0.3294, 0.0826], ["Co", "3a", 0, 0, 0], ["Ru", "3b", 0, 0, 0.5]], "relaxed_in": "r²SCAN", "starting_structure": "a calculated one from the Alexandria database"}, "ground_state": {"method": "r²SCAN", "program": "dft", "energy_above_hull_meV_per_atom": 79, "magnetic_order": "none"}, "notes_on_the_results": {"notes": ["By Löwdin's projections, Ru's d orbitals hold 7.52 electrons, and dxy + dx²−y² − (dxz + dyz)/2 − dz² is −0.01, with z along the axis of Vzz. These counts move charge from anions to cations, so they compare only between sites with like neighbours, and to about 0.03 electron. A positive imbalance makes Vzz more positive, but uneven p orbitals, which aren't counted, often outweigh it."]}, "run_times": {"this_property": ["r²SCAN single point with electric field gradients, 2 runs (8 atoms): 17 s (800 k-points) and 39 s (12×12×12 k-mesh) on 16 vCPUs (AMD EPYC).", "r²SCAN single point (8 atoms, 432 k-points): 11 s on 16 vCPUs (AMD EPYC).", "Together these used 18 vCPU-minutes."]}}